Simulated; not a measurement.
{"formula": "Sc3Mg", "space_group": "P4/mmm", "property": "orbital make-up of the electronic states", "method": {"name": "r²SCAN, with Löwdin's projections of the states", "program": "our DFT code", "known_error": "In our tests on 61 crystals, our DFT code and VASP agreed within 0.05 eV on a centre and 1 point on a share nine times in ten, but another choice of orbitals often changes a share by 10 to 60% of itself, and typically moves a centre by 0.1 eV, or by 0.3 for an early metal's d and 0.7 for a metal's p."}, "notes": ["Our DFT code projects the states on free atoms' orbitals, made orthogonal by Löwdin's method, and our own script averages over energy, so counts and shares are approximate.", "A shell's centre is the mean energy of the middle 80% of its filled states, over all its element's atoms, and its marks are the means around their 10% and 90% points. Its count includes its share of the bonds, so a formally empty shell has one too.", "Energies are from the Fermi level, and states are counted down to −17 eV. A shell may have gaps between its marks, so its centre is a mean and needn't be a level. Weight in a distant band can pull a mark far out, and the centre too.", "Densities of states are of both spins, and are converged to about 5%, except beside narrow peaks and in dips. Those at the Fermi level are averaged over about 0.1 eV, so beside a steep edge they take in its tail.", "The rest of the states lies in shells that aren't named, such as most elements' outer s, or in no orbital, as between the atoms. Most metals' empty p shells aren't projected on, so their neighbours' counts and shares take in part of that weight.", "The d shell of Sc is wide enough to take in part of the neighbours' states, so its weight in the filled states and at the Fermi level can be too high.", "The remaining notes are on the crystal's structure and ground state.", "r²SCAN can give a metal moments that are too large, or that the real one lacks, and can choose the wrong order."], "caution": "The crystal's structure or ground state is in some doubt; see the notes after the results.", "structure": {"cell": {"a": 3.333, "c": 8.806}, "sites": [["Sc", "1a", 0, 0, 0], ["Sc", "2h", 0.5, 0.5, 0.2547], ["Mg", "1b", 0, 0, 0.5]], "relaxed_in": "r²SCAN", "starting_structure": "a calculated one from the Alexandria database"}, "values": {"filled_shells": {"Sc 3d": {"electrons_per_atom": 1.9, "centre_eV": -0.86, "lower_mark_eV": -2.1, "upper_mark_eV": -0.2}}, "states_at_the_fermi_level_per_eV_per_atom": 0.69, "mean_states_per_eV_per_atom_in_ranges_from_the_fermi_level": {"−1.5 to 0 eV": 1.03, "−0.3 to 0 eV": 1.06, "0 to 0.3 eV": 0.72, "0 to 1.5 eV": 1.23}, "shares_at_the_fermi_level_percent": {"Sc 3d": 80, "the rest": 20}, "states_at_the_fermi_level_per_eV_per_atom_of_its_element": {"Sc 3d": 0.73}}, "ground_state": {"method": "r²SCAN", "program": "our DFT code", "energy_above_hull_meV_per_atom": 23, "magnetic_order": "ferromagnetic"}, "notes_on_the_results": {"notes": ["Within 1.5 eV of the Fermi level the density of states, per eV and atom and averaged over about 0.1 eV, is highest (1.90) at +1.20 eV. Within 1.5 eV of the Fermi level it is lowest (0.59) at the lower end of that range.", "The remaining notes are on the crystal's structure and ground state.", "Learned potentials relaxed some other structures of this formula and put them higher, and DFT didn't calculate them, so one may still be lower."]}, "run_times": {"this_property": ["Our DFT code, r²SCAN single point with density of states, 2 runs (4 atoms, 484 k-points, 3,200-point k-mesh for the density of states, spin-polarised): 14 to 16 s each on 16 vCPUs (AMD EPYC)."]}}